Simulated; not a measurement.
{"formula": "LaIr2Ge2", "space_group": "P4/nmm", "property": "surface energy and work function", "of": {"face": "(0 0 1)", "terminations": ["half a plane of La, with Ir at 1.19 Å beneath it as cut", "half a plane of La, with Ge at 1.29 Å beneath it as cut"]}, "method": {"name": "r²SCAN on a slab", "program": "dft", "known_error": "In our r²SCAN tests, work functions were 0.2 eV too low on average and up to 0.7 (37 faces of 16 crystals), and five elements' mean surface energies within 21% of measurement; compounds' are untested."}, "notes": ["The surface stress is rough: in our test on one face of a metal, it went from 0.8 to 1.9 N/m with the mesh and the thickness.", "The cut leaves half of one plane on each side, and a face that ends in a whole plane can have very different values.", "The cut breaks 21.7 La–Ge (3.28 to 3.30 Å), 21.7 La–Ir (3.26 to 3.37 Å) and 5.4 Ir–Ge (2.48 Å) bonds per nm², for the two new faces together.", "The slab's two sides differ, so its energy and stress are their means, and any pair of numbers is in the order of the terminations.", "The slab is bare and stoichiometric. A learned potential (PET-OMat) chose its cut and starting positions, from which r²SCAN relaxed it, with its middle held. A reconstruction may have been missed, and no other thickness was tried.", "The values leave out spin–orbit coupling."], "values": {"mean_surface_energy_J_per_m2": 1.56, "work_function_eV": [2.5, 2.17], "mean_tensile_surface_stress_averaged_over_directions_N_per_m": 1.5, "outer_atoms_move_out_from_slab_middle_A": [{"La": -0.23}, {"La": -0.47}]}, "structure": {"origin_choice": 2, "cell": {"a": 4.293, "c": 10.15}, "sites": [["La", "2c", 0.25, 0.25, 0.2562], ["Ir", "2a", 0.75, 0.25, 0], ["Ir", "2c", 0.25, 0.25, 0.6266], ["Ge", "2b", 0.75, 0.25, 0.5], ["Ge", "2c", 0.25, 0.25, 0.8706]], "relaxed_in": "r²SCAN", "starting_structure": "a calculated one from the Materials Project", "slab": {"atoms": 40, "thickness_A": 20.3, "surface_cell": {"a": 6.07, "b": 6.07, "gamma": 90.0}}}, "ground_state": {"method": "r²SCAN", "program": "dft", "energy_above_hull_meV_per_atom": 0, "magnetic_order": "none"}, "notes_on_the_results": {"notes": ["Another cut of this face gives 1.44 J/m², as the mean of its two sides."]}, "run_times": {"this_property": ["The learned potential PET-OMat, first guess at the structure, which DFT may not use (10 atoms): 7 s on 4 vCPUs (Intel Xeon).", "The learned potential PET-OMat, screening and relaxations of candidate slabs, 4 runs (at most 112 atoms): from 38 s (1 face) to 3.8 min (13 faces) on 16 vCPUs, summing to 6.2 min.", "r²SCAN relaxation in a fixed cell, 6 runs (cell with vacuum): from 26 s (20 atoms, 81 k-points, 6 steps) to 2.8 min (60 atoms, 20 k-points, 6 steps) on 16 vCPUs (AMD EPYC), summing to 7.4 min.", "r²SCAN single point, 11 runs: from 10 s (10 atoms, 1,183 k-points) to 2.8 min (60 atoms, 35 k-points, cell with vacuum) on 16 vCPUs (AMD EPYC), summing to 8.0 min.", "Together these used 5.8 vCPU-hours.", "These runs were for 6 cuts of its faces together."]}}